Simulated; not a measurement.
{"material": "amorphous SiO₂/largely crystalline HfO₂ with an oxide layer of 75% Dy and 25% Ge", "family": "dipole layers between amorphous silica and largely crystalline hafnia", "design": {"dopant": "Ge", "codopant": "Dy", "share": 75}, "added_cations_1e14_per_cm2": {"Dy": 5.44, "Ge": 1.81}, "method": "Learned potentials made this structure. NEP89 quenched the two films, and PET-MAD relaxed them, and then, with every mass set to 25 u, melted the middle of the stack at 5000 K, held it at 3200 K for 4.5 ps, cooled it to 1400 K in 9 ps and then to 100 K, and relaxed it. r²SCAN in our DFT code at 500 eV (PAW, Γ point, dipole correction) then relaxed it for up to 12 steps, towards 0.12 eV/Å. Atoms tagged 0 stayed where the potentials put them, and those tagged 2 moved as one body. The undoped stacks' and crystalline oxides' values were calculated beforehand in our DFT code, with the same PAW files. A threshold shift is the vacuum step of a blank, which is the same stack with a layer of HfO₂, less this stack's. The learned potential is poor for open 4f shells, so it melted Y in place of Dy, and only the DFT relaxation tells the two apart. There Dy is trivalent, with its 4f electrons held in the core, so their levels are left out of the gap.", "check_against_measurements": "This method missed its check: for six elements, differences between mean shifts were 0.32 V off, where 0.25 was allowed and predicting no change gives 0.44. That supports a large change's direction, and not its size. The other quantities are unchecked. Measured with Dy alone, in other stacks: about −0.25 V from a 1 nm cap, of which an unknown share reached the interface (Van Elshocht et al., Journal of Vacuum Science and Technology B 27, 209, 2009). No measured shift was compared for Ge.", "limits": "There is no silicon channel, gate metal or fixed charge, and the layer was put at the interface by hand. The potentials have no explicit long-range electrostatics. PET-MAD's energies favour large dipoles more than r²SCAN's do, so it probably exaggerates differences between layers. The slab's free faces can set its gap. The melt's height is fixed by an assumed volume for each oxide, which the added thickness mostly repeats.", "note": "This is one small glass. Its step scatters from glass to glass by 0.6 to 1.2 V, depending on the layer, so only the mean of many is a prediction. A state's shares are as our DFT code divides it among the atoms, and another division would give other shares.", "caution": "Some of these results are doubtful; see the notes after them.", "zero_of_the_shifts": "The blank only adds HfO₂ to HfO₂, which should shift nothing, yet its vacuum step lies 0.26 ± 0.05 V from that of the stack with no layer, for an unknown cause. So the zero of these shifts is unsure by about that much, and those from the blank were mostly more negative than the measured ones.", "threshold_shift_of_all_cells_V": {"mean": -0.312, "standard_error": 0.073, "cells": 125, "mean_from_the_stack_with_no_layer": -0.043}, "r2SCAN": {"vacuum_step_hafnia_less_silica_eV": -0.769, "slab_gap_eV": 4.349, "highest_filled_state_shares": {"O": 0.95, "Si": 0.0, "Hf": 0.05, "Ge": 0.0, "Dy": 0.0}, "lowest_empty_state_shares": {"O": 0.39, "Si": 0.0, "Hf": 0.6, "Ge": 0.0, "Dy": 0.0}, "threshold_shift_V": -0.181, "largest_force_left_eV_per_angstrom": 0.046, "dopants": {"Dy": {"effective_coordination_number": 5.77, "oxygen_bond_angstrom": 2.279, "share_of_its_oxygens_on_Si": 0.3, "share_of_its_oxygens_on_Hf": 0.85}, "Ge": {"effective_coordination_number": 3.98, "oxygen_bond_angstrom": 1.762, "share_of_its_oxygens_on_Si": 0.12, "share_of_its_oxygens_on_Hf": 0.62}}, "Si_O_Si_bridges": 43, "oxygens_on_one_Si": 10, "O_O_bonds": 0}, "structure_from_the_learned_potentials": {"cell_angstrom": [10.5, 10.5, 29.0], "elements": "O O O O Si O O Si O O O Si O O Si O O Si O O O O O O O O O O Si O Si O Si O O Si O Si O O O O Si O Si O O Si O O Si Si Si O O Si O O O O O Si Si O Si Si O Si Si Si O O O O O O O O O O Hf Hf Hf Hf Hf O Hf O O Hf Hf O O O O O O O O Hf O O O Hf Hf O Hf O O Hf Hf O Hf O O Hf O O O O O O Hf O O Hf Hf Hf O O Hf Hf Hf O Hf O O O O O O O O O Ge O O O Ge Dy Dy Dy O O Dy O O O O O O O Dy O Dy", "tags": "010000101011000010001100101101100111011101101010101010001111111000110110212121212221211122121222221122121221111222212111122112112111222211111221111111111111111111111", "positions_angstrom": [[1.927, 1.31, 7.549], [6.997, 9.529, 13.108], [3.949, 4.829, 5.778], [0.362, 1.265, 5.428], [1.901, 1.433, 5.916], [4.692, 8.739, 5.294], [6.406, 6.273, 12.216], [2.369, 4.428, 5.908], [1.212, 1.169, 12.28], [0.579, 6.617, 7.352], [0.622, 6.74, 11.817], [4.851, 6.046, 12.704], [9.398, 4.539, 7.129], [5.057, 4.369, 7.979], [8.849, 8.543, 5.974], [2.846, 0.21, 5.402], [10.212, 9.299, 11.77], [0.757, 1.27, 8.666], [10.086, 7.746, 5.253], [2.122, 8.178, 5.773], [9.145, 1.046, 11.29], [8.785, 5.656, 11.247], [7.41, 8.107, 5.341], [7.438, 3.297, 8.354], [5.178, 2.632, 9.757], [5.612, 6.641, 6.588], [4.624, 8.193, 9.694], [2.216, 8.576, 10.888], [5.364, 5.053, 6.548], [2.174, 3.65, 11.766], [2.72, 4.024, 13.262], [6.166, 9.104, 7.412], [8.04, 3.655, 6.877], [3.411, 1.332, 11.111], [0.189, 5.096, 9.497], [8.574, 8.123, 9.117], [9.86, 1.13, 7.861], [9.697, 10.266, 10.515], [7.766, 1.455, 13.732], [1.188, 2.372, 9.776], [2.357, 2.89, 5.355], [8.454, 9.617, 9.696], [7.256, 6.023, 10.843], [6.804, 4.389, 6.067], [1.942, 2.15, 11.196], [1.598, 4.3, 7.364], [4.288, 9.15, 12.336], [5.981, 8.136, 6.104], [6.006, 1.124, 11.666], [1.528, 5.65, 5.153], [4.939, 1.234, 10.47], [9.491, 1.085, 6.274], [6.061, 3.752, 9.074], [8.904, 10.156, 5.822], [3.611, 9.394, 7.6], [0.962, 7.053, 5.835], [2.732, 2.633, 14.077], [9.926, 7.511, 9.733], [7.348, 7.215, 9.712], [0.541, 10.448, 9.607], [6.454, 4.806, 10.203], [6.557, 0.609, 13.091], [3.784, 8.203, 11.106], [8.875, 8.168, 7.548], [4.966, 9.235, 8.491], [0.256, 5.11, 7.867], [3.872, 6.648, 11.578], [10.186, 6.184, 10.608], [3.306, 9.262, 6.0], [1.036, 8.33, 11.99], [5.158, 0.116, 9.338], [8.444, 2.309, 6.054], [2.674, 6.548, 23.785], [2.617, 3.529, 16.678], [2.67, 1.298, 23.788], [3.612, 9.159, 15.44], [6.171, 8.988, 23.843], [2.369, 7.84, 19.797], [4.419, 1.338, 21.833], [6.2, 0.371, 20.067], [9.672, 5.177, 22.313], [4.422, 2.591, 23.417], [0.923, 7.84, 23.415], [9.612, 3.851, 17.966], [7.92, 7.841, 23.415], [10.167, 2.354, 14.354], [0.89, 6.302, 19.774], [6.037, 7.884, 19.834], [7.921, 1.341, 21.832], [0.922, 2.59, 23.416], [2.929, 3.992, 18.542], [2.672, 8.988, 23.847], [7.695, 3.222, 17.006], [0.923, 4.062, 22.027], [0.918, 1.339, 21.831], [2.672, 3.739, 23.845], [9.67, 6.545, 23.785], [7.919, 6.59, 21.83], [1.951, 6.834, 16.138], [5.452, 8.902, 14.174], [6.17, 6.547, 23.785], [9.672, 3.736, 23.838], [9.779, 10.474, 20.142], [2.674, 10.427, 22.318], [9.79, 0.846, 13.203], [6.171, 1.298, 23.788], [6.172, 5.177, 22.314], [4.261, 4.592, 13.102], [9.563, 5.54, 20.256], [7.89, 6.721, 19.664], [1.054, 9.474, 19.574], [7.921, 9.313, 22.027], [6.172, 10.427, 22.317], [9.672, 8.985, 23.838], [6.172, 3.739, 23.842], [8.17, 1.079, 19.669], [4.42, 6.588, 21.828], [10.48, 4.434, 16.033], [0.919, 4.726, 18.512], [10.348, 7.906, 19.262], [6.41, 5.311, 19.908], [4.421, 4.061, 22.028], [4.421, 7.839, 23.415], [7.8, 0.414, 17.818], [2.771, 10.405, 20.202], [7.922, 2.591, 23.416], [4.221, 1.331, 19.674], [1.228, 2.489, 15.67], [4.422, 9.311, 22.028], [2.778, 5.372, 20.223], [6.344, 4.38, 17.987], [4.224, 6.975, 19.712], [9.673, 10.426, 22.315], [0.926, 9.313, 22.029], [2.672, 5.176, 22.315], [7.921, 4.063, 22.026], [1.649, 9.59, 17.608], [8.262, 5.464, 18.009], [2.612, 2.43, 19.615], [7.939, 7.959, 18.054], [10.297, 2.099, 17.131], [9.672, 1.294, 23.788], [0.921, 6.588, 21.831], [9.572, 10.171, 14.848], [3.349, 9.624, 17.136], [1.756, 5.108, 14.003], [4.284, 5.598, 18.191], [9.972, 7.018, 15.182], [0.775, 5.805, 15.34], [0.753, 8.968, 15.474], [6.286, 9.334, 18.151], [7.918, 6.86, 16.23], [6.122, 5.557, 16.379], [1.735, 0.566, 15.351], [4.192, 6.658, 16.212], [5.231, 0.505, 14.105], [6.312, 8.404, 15.899], [4.978, 3.016, 18.676], [8.757, 2.886, 19.472], [4.366, 0.345, 17.825], [4.8, 6.943, 14.057], [4.206, 8.207, 17.862], [8.484, 1.456, 15.985], [1.563, 8.819, 13.438], [2.974, 0.377, 13.569]]}, "structure_after_r2SCAN": {"cell_angstrom": [10.5, 10.5, 29.0], "elements": "O O O O Si O O Si O O O Si O O Si O O Si O O O O O O O O O O Si O Si O Si O O Si O Si O O O O Si O Si O O Si O O Si Si Si O O Si O O O O O Si Si O Si Si O Si Si Si O O O O O O O O O O Hf Hf Hf Hf Hf O Hf O O Hf Hf O O O O O O O O Hf O O O Hf Hf O Hf O O Hf Hf O Hf O O Hf O O O O O O Hf O O Hf Hf Hf O O Hf Hf Hf O Hf O O O O O O O O O Ge O O O Ge Dy Dy Dy O O Dy O O O O O O O Dy O Dy", "tags": "010000101011000010001100101101100111011101101010101010001111111000110110212121212221211122121222221122121221111222212111122112112111222211111221111111111111111111111", "positions_angstrom": [[1.927, 1.31, 7.549], [7.248, 9.419, 12.959], [3.949, 4.829, 5.778], [0.362, 1.265, 5.428], [1.901, 1.433, 5.916], [4.692, 8.739, 5.294], [6.527, 6.324, 12.165], [2.369, 4.428, 5.908], [1.402, 1.038, 12.26], [0.579, 6.617, 7.352], [0.724, 6.666, 11.794], [4.991, 5.945, 12.619], [9.398, 4.539, 7.129], [5.057, 4.369, 7.979], [8.849, 8.543, 5.974], [2.846, 0.21, 5.402], [10.383, 9.224, 11.756], [0.757, 1.27, 8.666], [10.086, 7.746, 5.253], [2.122, 8.178, 5.773], [9.309, 0.971, 11.316], [8.854, 5.604, 11.228], [7.41, 8.107, 5.341], [7.438, 3.297, 8.354], [5.238, 2.594, 9.763], [5.612, 6.641, 6.588], [4.689, 8.116, 9.624], [2.346, 8.488, 10.844], [5.364, 5.053, 6.548], [2.361, 3.544, 11.721], [3.023, 3.866, 13.177], [6.166, 9.104, 7.412], [8.04, 3.655, 6.877], [3.56, 1.221, 11.117], [0.227, 5.045, 9.486], [8.64, 8.089, 9.12], [9.86, 1.13, 7.861], [9.809, 10.191, 10.518], [8.02, 1.284, 13.762], [1.262, 2.301, 9.808], [2.357, 2.89, 5.355], [8.53, 9.558, 9.75], [7.341, 5.988, 10.8], [6.804, 4.389, 6.067], [2.09, 2.041, 11.186], [1.598, 4.3, 7.364], [4.495, 8.997, 12.268], [5.981, 8.136, 6.104], [6.183, 1.09, 11.67], [1.528, 5.65, 5.153], [5.09, 1.191, 10.494], [9.491, 1.085, 6.274], [6.064, 3.75, 9.076], [8.904, 10.156, 5.822], [3.611, 9.394, 7.6], [0.962, 7.053, 5.835], [3.054, 2.463, 13.96], [9.992, 7.46, 9.722], [7.423, 7.145, 9.647], [0.594, 10.389, 9.536], [6.474, 4.788, 10.214], [6.803, 0.494, 13.052], [3.906, 8.083, 11.058], [8.875, 8.168, 7.548], [4.966, 9.235, 8.491], [0.256, 5.11, 7.867], [3.978, 6.52, 11.505], [10.257, 6.136, 10.603], [3.306, 9.262, 6.0], [1.194, 8.237, 11.969], [5.244, 0.072, 9.357], [8.444, 2.309, 6.054], [3.315, 6.227, 23.686], [3.145, 3.203, 16.605], [3.311, 0.978, 23.689], [4.009, 8.949, 15.395], [6.813, 8.668, 23.745], [2.961, 7.529, 19.713], [5.06, 1.018, 21.735], [6.809, 0.053, 19.974], [10.313, 4.856, 22.215], [5.063, 2.271, 23.319], [1.564, 7.52, 23.317], [10.146, 3.657, 18.016], [8.562, 7.52, 23.316], [10.478, 2.144, 14.391], [1.51, 5.994, 19.688], [6.659, 7.607, 19.712], [8.562, 1.02, 21.734], [1.563, 2.27, 23.318], [3.526, 3.683, 18.451], [3.314, 8.668, 23.748], [8.217, 3.032, 17.006], [1.564, 3.742, 21.929], [1.559, 1.019, 21.733], [3.313, 3.419, 23.746], [10.312, 6.224, 23.687], [8.56, 6.27, 21.732], [2.449, 6.605, 16.191], [5.757, 8.706, 14.075], [6.811, 6.227, 23.687], [10.313, 3.416, 23.74], [10.394, 10.181, 20.05], [3.315, 10.106, 22.22], [10.03, 0.676, 13.205], [6.813, 0.978, 23.689], [6.813, 4.856, 22.216], [4.554, 4.425, 12.937], [10.179, 5.167, 20.112], [8.541, 6.508, 19.555], [1.649, 9.16, 19.542], [8.562, 8.993, 21.929], [6.813, 10.107, 22.219], [10.314, 8.664, 23.74], [6.814, 3.418, 23.744], [8.771, 0.777, 19.588], [5.061, 6.268, 21.73], [10.965, 4.241, 16.038], [1.541, 4.426, 18.435], [10.874, 7.589, 19.289], [7.003, 5.074, 19.851], [5.063, 3.741, 21.929], [5.062, 7.518, 23.317], [8.349, 0.152, 17.742], [3.394, 10.092, 20.103], [8.563, 2.271, 23.317], [4.824, 1.05, 19.591], [1.635, 2.304, 15.639], [5.063, 8.991, 21.93], [3.405, 5.065, 20.134], [6.868, 4.178, 17.933], [4.845, 6.678, 19.64], [10.314, 10.106, 22.217], [1.567, 8.992, 21.93], [3.313, 4.856, 22.216], [8.562, 3.743, 21.928], [2.169, 9.355, 17.573], [8.799, 5.269, 17.923], [3.217, 2.14, 19.553], [8.523, 7.749, 17.911], [10.782, 1.898, 17.128], [10.313, 0.974, 23.69], [1.562, 6.267, 21.732], [9.918, 9.951, 14.817], [3.868, 9.362, 17.103], [2.139, 4.973, 13.963], [4.868, 5.316, 18.106], [10.461, 6.83, 15.166], [1.257, 5.632, 15.369], [1.148, 8.815, 15.476], [6.836, 9.082, 18.057], [8.402, 6.633, 16.106], [6.646, 5.315, 16.273], [2.086, 0.38, 15.274], [4.718, 6.443, 16.166], [5.495, 0.303, 14.062], [6.696, 8.106, 15.741], [5.567, 2.745, 18.61], [9.275, 2.605, 19.439], [4.924, 0.086, 17.734], [4.923, 6.791, 13.989], [4.75, 7.957, 17.816], [8.923, 1.298, 15.974], [1.802, 8.7, 13.389], [3.256, 0.213, 13.468]]}, "notes_on_the_results": {"known_limit": "Where our DFT code holds a lanthanide's 4f shell in the core, it uses pslibrary's PAW files with an added f projector. That projector was set by agreement with VASP, so a repeat in VASP isn't wholly independent. "}, "run_times": ["melt and quench of 2 cells with the learned potential PET-MAD, 64 runs (165 atoms): 2,456 to 5,057 s each on 4 vCPUs (AMD EPYC, Intel Xeon).", "r²SCAN relaxation in our DFT code, 128 runs (165 atoms): 150 to 1,393 s each on 16 vCPUs (AMD EPYC, Intel Xeon).", "HSE06 single point in our DFT code, 3 runs (165 atoms): 461 to 1,679 s each on 16 vCPUs (AMD EPYC, Intel Xeon)."]}